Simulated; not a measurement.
{"formula": "Cu2MgSiSeS3", "space_group": "Cm", "property": "point defect", "of": {"defect": "Al on Si's site"}, "method": {"name": "HSE06 supercell at one k-point, with the atoms held where r²SCAN left them after a search in PBEsol, and corrected for its size", "program": "VASP 6.6.1, with our DFT code for the band gap and the permittivities, and pydefect 0.10.1 for the correction"}, "notes": ["Charges from +1 to −1 were calculated, in a supercell of 48 atoms whose images lie 10.1 Å apart. There, at one mean-value k-point, away from Γ, VASP relaxed eight defect structures with PBEsol, and then, with r²SCAN, the best at each charge that the defect held. A relaxation stops, often at its first step in the second functional, once it is predicted to gain under 4 meV more in the first or 8 meV in the second, and that gain is counted. One that runs out of steps may have up to 50 meV left. The size correction (after Kumagai and Oba) uses a static permittivity of 8.4 to 8.6 by axis.", "Only the nearest neighbours are listed, so longer bonds may be left out.", "The remaining notes are on the crystal's structure and ground state.", "r²SCAN puts Cu's and Ag's filled d levels too high, so such a compound's gap is typically 0.6 to 1.1 eV too narrow, and can close."], "caution": "Some of these results are doubtful; see the notes after them.", "structure": {"cell": {"a": 7.73, "b": 7.718, "c": 6.441, "beta": 126.28}, "sites": [["Cu", "4b", 0, 0.236, 0], ["Mg", "2a", 0.4921, 0, 0.4727], ["Si", "2a", 0.9837, 0, 0.4826], ["Se", "2a", 0.3494, 0, 0.746], ["S", "2a", 0.8867, 0, 0.7336], ["S", "4b", 0.3639, 0.2769, 0.234]], "relaxed_in": "r²SCAN", "starting_structure": "a calculated one from the Open Quantum Materials Database"}, "values": {"host_band_gap_eV": 2.69, "stable_charges": [0, -1], "transition_levels": [{"charges": "0/-1", "above_valence_band_eV": null, "below_conduction_band_eV": null}]}, "ground_state": {"method": "r²SCAN", "program": "our DFT code", "energy_above_hull_meV_per_atom": 15, "magnetic_order": "none"}, "notes_on_the_results": {"notes": ["VASP then ran HSE06 on two of the defect's structures and on the perfect cell, with the atoms held. Those are the states that were stable in r²SCAN or might become so, and the hybrid hasn't tested any other charge. The valence-band top is the perfect cell's highest level, moved by r²SCAN's step from its k-point to the true top, and the gap of 2.7 eV is HSE06's by our DFT code.", "A carrier is widely spread in the hybrid. In so small a cell its exchange with itself and the size correction then make its level too deep, so that isn't settled. In our tests such acceptors came out 0.15 to 0.35 eV deeper than measured.", "As the Fermi level rises through the gap, the defect's charge goes from 0 to −1. (0/−1) isn't settled, and came out 0.32 eV above the valence-band top and 2.37 eV below the conduction-band bottom. No positive state was found to be stable in the gap.", "Counting from the valence-band top, the study from r²SCAN's energies, in the same gap, has (0/−1) shallow, about 0.17 eV from the valence-band top by a hydrogen-like model.", "At a charge of −1, it has 3 S at 2.24 Å and 1 Se at 2.36 Å, where Si had 3 S at 2.15 Å and 1 Se at 2.28 Å. At a charge of 0, with one unpaired electron, it has 3 S at 2.25 Å and 1 Se at 2.37 Å, where Si had 3 S at 2.15 Å and 1 Se at 2.28 Å.", "At a charge of 0 a carrier has a wide orbital, which in so small a cell gains up to 0.14 eV too much by exchange with itself, so it may be bound that much less.", "HSE06 often makes so wide a gap too narrow, by a few tenths of an eV or, in the widest, by over 2 eV, so levels may lie further from one edge or both than is given, and one just inside the true gap may be missed."], "on_the_method": {"known_error": "Only two deep acceptors' levels were checked, which were 0.06 and 0.13 eV deeper than measured."}}, "run_times": {"this_property": ["Our DFT code, r²SCAN single point (8 atoms, 60 k-points): 10 s on 4 vCPUs (AMD EPYC).", "Our DFT code, HSE06 single point with band energies (8 atoms, 60 k-points, bands at 3 k-points): 53 s on 16 vCPUs (AMD EPYC).", "Our DFT code, r²SCAN single point with band energies (8 atoms, 128 k-points, bands at 4 k-points): 16 s on 4 vCPUs (AMD EPYC).", "Our DFT code, r²SCAN DFPT Γ-point phonons, permittivity and Born charges with their ground state (8 atoms, 100 k-points, further k-points of its own for the field's response): 38 s on 16 vCPUs (AMD EPYC).", "pydefect, finite-size charge corrections, 9 runs: 2 s each on 4 vCPUs (AMD EPYC), summing to 18 s.", "Its runs, timed or not, include those on the perfect crystal, and the semilocal search for the defect's structures."]}}